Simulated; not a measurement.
{"material": "amorphous Hf₄₄Al₂₉Si₁₇Zr₁₀ oxynitride with 19% N", "nominal_atomic_percent": {"Al": 10.76, "Hf": 16.33, "N": 11.95, "O": 50.93, "Si": 6.31, "Zr": 3.71}, "how_its_cells_were_made": "The learned potential PET-MAD-S 1.6 cooled 6 melts of about 99 atoms (starting temperature 4000 to 4500 K) at 89 to 99 K/ps, with its pressure corrected to DFT's, to 45% of their starting temperature, and then to 300 K in a few ps. VASP, in r²SCAN+rVV10 without spin, then relaxed each glass's atoms and volume at 0 K. Springs kept the hot anions from pairing. So fast a quench leaves more disorder than a real glass has, and the composition may really crystallise or unmix.", "cell": "Number 6 of 6. One cell's values scatter about the glass's.", "atoms_in_the_cell": {"Al": 10, "Hf": 16, "N": 12, "O": 49, "Si": 7, "Zr": 3}, "structure": {"method": "A learned potential's quench, last relaxed in r²SCAN+rVV10 by our DFT code.", "cubic_cell_side_angstrom": 10.635, "positions_angstrom": {"Al": [[0.99, 2.29, 1.09], [5.87, 0.67, 4.97], [9.5, 4.28, 8.06], [9.0, 1.37, 0.44], [1.17, 9.76, 2.69], [9.76, 8.18, 3.78], [2.85, 7.79, 0.77], [2.84, 10.57, 0.67], [9.77, 6.4, 6.08], [1.32, 10.15, 8.62]], "Hf": [[3.87, 6.45, 8.92], [4.37, 5.98, 5.17], [6.48, 7.68, 10.56], [10.03, 8.54, 0.76], [10.12, 3.06, 5.01], [3.72, 3.29, 0.72], [1.91, 4.35, 6.56], [9.37, 5.41, 1.39], [1.59, 8.61, 5.49], [4.64, 2.5, 7.18], [8.54, 9.92, 9.04], [2.17, 1.14, 5.61], [6.2, 3.68, 2.79], [7.18, 6.64, 3.57], [4.69, 9.73, 8.27], [7.59, 2.16, 7.83]], "N": [[0.61, 3.96, 8.29], [5.1, 1.15, 8.74], [8.72, 7.01, 4.79], [5.88, 3.21, 0.75], [2.56, 5.34, 4.22], [5.31, 9.89, 3.78], [7.86, 1.14, 9.62], [5.7, 5.22, 3.98], [2.5, 2.41, 7.39], [7.97, 0.17, 4.59], [1.63, 2.89, 4.63], [0.99, 7.79, 3.67]], "O": [[9.99, 2.75, 0.82], [7.91, 4.82, 2.71], [9.0, 2.52, 3.54], [5.98, 9.91, 0.9], [0.56, 1.1, 8.78], [0.09, 8.86, 8.95], [5.27, 9.9, 6.29], [5.91, 7.5, 5.11], [10.3, 6.52, 10.6], [4.07, 4.47, 6.47], [1.94, 3.5, 1.97], [10.03, 9.56, 2.59], [1.97, 10.09, 6.95], [4.08, 3.41, 2.86], [6.04, 7.8, 2.13], [6.48, 9.25, 8.97], [4.09, 7.94, 7.65], [9.37, 6.01, 7.78], [6.39, 1.76, 6.3], [8.67, 0.08, 7.18], [8.94, 3.19, 6.72], [2.01, 2.61, 10.25], [8.37, 8.33, 10.26], [2.66, 6.48, 1.89], [0.28, 5.39, 2.64], [8.32, 3.78, 9.24], [6.15, 3.6, 8.01], [1.89, 10.31, 4.22], [1.5, 0.69, 1.64], [7.85, 1.08, 1.74], [4.16, 4.59, 9.88], [10.48, 1.18, 5.65], [3.99, 1.28, 0.78], [8.99, 7.3, 2.17], [7.42, 5.9, 0.43], [2.17, 7.07, 9.89], [3.53, 8.04, 5.05], [1.42, 8.91, 1.04], [6.41, 1.91, 3.65], [0.05, 4.9, 5.67], [3.65, 9.28, 1.73], [4.12, 1.44, 5.41], [0.53, 7.39, 6.65], [10.15, 9.32, 5.28], [2.84, 10.06, 9.58], [9.73, 10.44, 0.07], [5.97, 6.39, 9.03], [2.29, 5.96, 7.67], [4.42, 7.72, 10.49]], "Si": [[5.26, 9.28, 2.22], [9.27, 10.63, 5.63], [1.59, 6.31, 3.09], [7.95, 1.28, 3.35], [2.57, 3.76, 3.49], [4.99, 8.84, 5.06], [1.37, 2.51, 8.7]], "Zr": [[0.58, 6.78, 8.69], [6.47, 4.56, 9.8], [5.97, 1.14, 0.01]]}}, "density": {"method": "The volume that VASP's r²SCAN+rVV10 gave after the learned potential's quench.", "known_error": "It was 4% from the measured density (root mean square) in 45 oxide glasses and dense films.", "g_per_cm3": 6.28}, "thermal_conductivity": {"method": "Calculated by the harmonic theory of Allen and Feldman, in r²SCAN+rVV10 without spin, by our plane-wave PAW DFT code. That relaxed the cell's atoms again at its volume, to 0.003 eV/Å, and found its force constants by perturbation theory, at 500 eV and Γ. They were interpolated to 4×4×4 wavevectors, with the long-ranged forces of the Born charges. A mode's diffusivity sums its couplings to the others by the heat flux, and we gave that sum's delta function a Gaussian's standard deviation of 1.4 meV, which is four spacings of the lower half of the modes. The modes have Bose–Einstein statistics, and the structure is frozen at every temperature. Anharmonicity, the long free paths of sound waves, any electrons' heat and a film's interfaces are left out.", "known_error": "It usually reads low, and it failed its check on films. For about 55 bulk oxide glasses at room temperature, it gave a median 0.8 of the measured value, and 0.65 to 1.1 for eight in ten. About a quarter of those were measured as diffusivities, which we multiplied by our own heat capacities. For 19 oxide and nitride films the median was 0.8 too, but that range was 0.5 to 1.6, and it predicted the changes between one laboratory's films no better than assuming none. In–Zn and In–Ga–Zn oxides read 0.45 to 0.75, and no oxide of Hf or Zr could be checked. Other temperatures are nearly unchecked, and the cold values can be much lower still, as Si₃N₄'s was at 100 K.", "at_300_k_w_per_m_k": 0.784, "along_x_y_and_z_at_300_k_w_per_m_k": [0.779, 0.828, 0.746], "by_temperature_w_per_m_k": {"100 K": 0.355, "150 K": 0.506, "200 K": 0.625, "250 K": 0.716, "300 K": 0.784, "400 K": 0.875, "500 K": 0.928, "600 K": 0.961}}, "dielectric_response": {"method": "Perturbation theory in r²SCAN+rVV10 by our DFT code, on a shifted 2×2×2 mesh, with the ions' part from the harmonic modes at Γ. One soft mode can dominate that part in a cell.", "known_error": "These weren't themselves checked against measurements. In 356 oxide cells both constants were a median 2% above those of a method in VASP, whose static constant erred by about 25% against measured oxides. That one was 1.6 to 1.8 times too high for five of nine films with much La or Zr, and only 0.4 to 0.6 of the four highest measured constants, those of Nb₂O₅, SrTa₂O₆, LaLuO₃ and a bismuth borate.", "electronic_dielectric_constant": 3.95, "static_dielectric_constant": 13.5, "mean_born_charges_e": {"Al": 2.93, "Hf": 4.65, "N": -2.67, "O": -2.25, "Si": 3.43, "Zr": 4.83}}, "run_times": ["r²SCAN+rVV10 relaxation, perturbation theory with a field and Allen–Feldman sums in our DFT code (97 atoms): 585 s on 16 vCPUs (AMD EPYC)."]}